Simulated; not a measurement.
{"formula": "GaAl3As4", "space_group": "P-43m", "property": "point defect", "of": {"defect": "Ga on Al's site"}, "method": {"name": "r²SCAN supercell at one k-point, searched from several starting structures in PBEsol, corrected for its size, and set against HSE06's band edges", "program": "VASP 6.6.1, with our DFT code for the band edges and the permittivity, and pydefect 0.10.1 for the correction", "known_error": "This sort of defect wasn't checked systematically, but donors' levels deeper than 0.1 eV were 0.4 eV from measured ones on average, and anion vacancies' 0.6 eV; formation energies were 0.5 eV off for Schottky and Frenkel pairs, nearly all in halides, and a like calculation of neutral oxygen vacancies was 0.8 eV off."}, "notes": ["An electron that might trap itself beside it wasn't sought. Only the nearest neighbours are listed, so longer bonds may be left out.", "The remaining notes are on the crystal's structure and ground state.", "The gap in r²SCAN is typically 20 to 30% too narrow, by our tests."], "caution": "Some of these results are doubtful; see the notes after them.", "structure": {"cell": {"a": 5.677}, "sites": [["Ga", "1a", 0, 0, 0], ["Al", "3c", 0, 0.5, 0.5], ["As", "4e", 0.2504, 0.2504, 0.2504]], "relaxed_in": "r²SCAN", "starting_structure": "an ordered model of a disordered alloy, made by putting other elements into a structure from the Materials Project or the Crystallography Open Database and relaxing it with the learned potential PET-OMat"}, "values": {"host_band_gap_eV": 1.9, "stable_charges": [0], "transition_levels": [], "formation_energy_with_fermi_level_at_valence_band_top_eV": {"0": 0.0}, "formation_energy_with_fermi_level_in_mid_gap_eV": 0.0, "growth_for_these_energies": {"favours_the_defect": "most", "chemical_potentials_from_elements_at_0_K_eV": {"Ga": 0.0, "Al": -0.34}, "in_equilibrium_with": ["solid GaAs from the Materials Project"]}}, "ground_state": {"method": "r²SCAN", "program": "our DFT code", "energy_above_hull_meV_per_atom": 3, "magnetic_order": "none"}, "notes_on_the_results": {"notes": ["Charges from +2 to −2 were calculated, in a supercell of 48 atoms whose images lie 9.8 Å apart. There, at one mean-value k-point, away from Γ, VASP relaxed 13 defect structures with PBEsol, and then, with r²SCAN, the best at each charge that the defect held. A relaxation stops, often at its first step in the second functional, once it is predicted to gain under 4 meV more in the first or 8 meV in the second, and that gain is counted. One that runs out of steps may have up to 50 meV left. The size correction (after Kumagai and Oba) uses a static permittivity of 11.0.", "Aligned by the mean electrostatic potential, HSE06's valence-band top lies 0.21 eV below r²SCAN's, and its conduction-band bottom 0.18 eV above r²SCAN's, whose gap is 1.51 eV with the supercell's settings. Unless it is said below, a deep level stays put while those edges move, so its depth changes by that edge's shift.", "The defect is neutral at every Fermi level, with no level in the gap.", "At a charge of 0, it has 4 As at 2.46 Å, where Al had 4 As at 2.46 Å.", "These energies put the crystal 3 meV per atom above its competing phases of other formulas, which is within the functional's error, so it is taken as level with them, which narrows the chemical potentials' range or fixes them.", "With the Fermi level at the valence-band top, the formation energy is 1.77 eV at a charge of +2. By these runs that charge is never stable, and in a larger cell the defect may not keep it."]}, "run_times": {"this_property": ["Our DFT code, r²SCAN single point (8 atoms, 54 k-points): 6 s on 4 vCPUs (AMD EPYC).", "Our DFT code, HSE06 single point with band energies (8 atoms, 54 k-points, bands at 1 k-point): 14 s on 16 vCPUs (AMD EPYC).", "Our DFT code, r²SCAN single point with band energies (8 atoms, 5×5×5 k-mesh, bands at 4 k-points): 4 s on 4 vCPUs (AMD EPYC).", "Our DFT code, r²SCAN DFPT Γ-point phonons, permittivity and Born charges with their ground state (8 atoms, 5×5×5 k-mesh, 5×5×5 k-mesh for the density and further k-points of its own for the field's response): 24 s on 16 vCPUs (AMD EPYC).", "pydefect, finite-size charge corrections, 13 runs: 1 to 2 s each on 4 vCPUs (AMD EPYC), summing to 25 s.", "Its runs, timed or not, include those on the perfect crystal, and any on an element, but not those behind its hull of competing phases."]}}